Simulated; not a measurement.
{"formula": "KGaH2", "space_group": "Cmcm", "property": "vacancy", "of": {"defect": "H vacancy", "charge": 0}, "method": {"name": "r²SCAN supercell, relaxed in a fixed cell", "program": "dft", "known_error": "In 25 pure metals the vacancy's energy was 0.3 eV from the measured one on average and up to 1.1 eV off, and five vacancies other than O's in compounds with a gap were 0.2 to 1.1 eV too low; no alloy or metallic compound was checked, and of magnetic compounds only two oxides, whose O vacancies were 0.3 and 0.9 eV too high."}, "notes": ["It is in a supercell of 64 atoms that repeats every 10.5 Å.", "In the compound the chemical potential of H is at most its element's, and wherever it is lower, the vacancy costs less by as much.", "Only the neutral defect was calculated, though in a crystal with a gap a charged one may cost less.", "The remaining notes are on the crystal's structure and ground state.", "The gap in r²SCAN is typically 20 to 30% too narrow, by our tests."], "structure": {"cell": {"a": 5.39, "b": 11.803, "c": 4.522}, "sites": [["K", "4c", 0, 0.1478, 0.25], ["Ga", "4c", 0, 0.4511, 0.25], ["H", "8g", 0.2291, 0.3599, 0.25]], "relaxed_in": "r²SCAN", "starting_structure": "a calculated one from the Materials Cloud three-dimensional crystals database, as copied in the data set Massive Atomic Diversity"}, "values": {"formation_energy_with_its_atom_put_in_its_element_eV": 1.01, "the_same_with_no_atom_moved_eV": 1.03, "element_as": "H₂ molecules", "change_of_net_moment_muB": 1.0}, "ground_state": {"method": "r²SCAN", "program": "dft", "energy_above_hull_meV_per_atom": 0, "magnetic_order": "none"}, "notes_on_the_results": {"notes": ["Relaxing moves the nearest atom, Ga, by 0.03 Å outwards.", "The crystal's gap in r²SCAN is 1.46 eV, and the vacancy leaves 1.0 empty states in it, about 1.1 eV above the valence band. Its filled levels lie in the valence band or near it, so any electrons that it frees lie that low, which doesn't rule out a deep donor.", "A learned potential (PET-OMat) gave DFT its first guess, and found no other low minimum by pushing the atoms around this vacancy."]}, "run_times": {"this_property": ["The learned potential PET-OMat, relaxations of a supercell with a vacancy (63 atoms, 1 defect position): 37 s on 16 vCPUs (AMD EPYC).", "r²SCAN relaxation in a fixed cell, 3 runs (6 k-points): from 10 s (64 atoms, 4 steps) to 52 s (63 atoms, spin-polarised, 3 steps) on 16 vCPUs, summing to 84 s.", "r²SCAN single point, 4 runs (63 atoms, spin-polarised): from 18 s (6 k-points) to 41 s (16 k-points) on 16 vCPUs (Intel Xeon), summing to 1.8 min.", "r²SCAN single point, 2 runs (8 atoms): 11 s (48 k-points) and 13 s (128 k-points) on 4 vCPUs (Intel Xeon).", "Together these used 62 vCPU-minutes.", "Its runs, timed or not, include those on the perfect crystal, but not any shared ones behind its element's energy."]}}